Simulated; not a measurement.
{"formula": "RbK2NpS4", "space_group": "P2/m", "property": "effective masses", "method": {"name": "r²SCAN+rVV10 without spin–orbit coupling or phonons, as the bare bands' conductivity masses, averaged over each edge's carriers at 300 K", "program": "The DFT code and BoltzTraP2 26.3.1"}, "notes": ["A carrier's mass is the harmonic mean over directions.", "The distance to the next band is the least at one k-point, among the states within 0.1 eV of the edge.", "The moments are held in their order, which a real crystal may have lost at 300 K. Another order, even of nearly the same energy, can halve or double a heavy mass.", "Values are capped at 50 mₑ. A heavier mass is only rough, and the interpolation's noise can make it far too light.", "In reality an actinide's 5f bands are much changed by spin–orbit coupling and by correlation, which are left out, so the figures for any edge that is made of them are only a rough guide.", "The remaining notes are on the crystal's structure and ground state.", "A partly filled 5f shell has several states in r²SCAN, and a calculation can end in one that is up to 0.1 eV per atom above the lowest, with another gap and another ranking of the magnetic orders.", "The ground state's moments on neptunium are the spins alone, without the orbital moments that spin–orbit coupling brings. The real moments on neptunium, and their order, may be quite different, or they may vanish.", "r²SCAN puts the filled 5f levels of neptunium too high and the empty ones too low, so the real gap may be much wider than r²SCAN's.", "With spin–orbit coupling a gap in r²SCAN+rVV10 is usually too narrow, so it needn't be nearer the real one than the gap without.", "r²SCAN+rVV10 can choose the wrong magnetic order, or give one to a crystal that really has none."], "caution": "Some of these results are doubtful; see the notes after them.", "structure": {"cell": {"a": 7.559, "b": 4.175, "c": 7.873, "beta": 110.36}, "sites": [["Rb", "1a", 0, 0, 0], ["K", "1e", 0.5, 0.5, 0], ["K", "1g", 0.5, 0, 0.5], ["Np", "1f", 0, 0.5, 0.5], ["S", "2m", 0.2082, 0, 0.7027], ["S", "2n", 0.2032, 0.5, 0.3092]], "relaxed_in": "r²SCAN+rVV10", "starting_structure": "a calculated one from the Alexandria database"}, "values": {"electron_mass_mₑ": 9.2, "electron_masses_by_direction_mₑ": {"along b": 3.6, "at 4° from [101]": 42, "at 7° from [10−1]": 44}, "electron_density_of_states_mass_mₑ": 9.0, "effective_density_of_conduction_states_at_300_K_per_cm3": 6.8e+20, "distance_to_the_next_conduction_band_of_its_spin_eV": 0.0, "hole_mass_mₑ": 3.8, "hole_masses_by_direction_mₑ": {"along b": 1.3, "along [101]": "over 50", "at 3° from [10−1]": "over 50"}, "hole_density_of_states_mass_mₑ": 5.6, "effective_density_of_valence_states_at_300_K_per_cm3": 3.3e+20, "distance_to_the_next_valence_band_of_its_spin_eV": 0.23}, "ground_state": {"method": "r²SCAN+rVV10", "program": "dft", "energy_above_hull_meV_per_atom": 90, "magnetic_order": "antiferromagnetic"}, "notes_on_the_results": {"notes": ["Holes: 1.29 mₑ along b, 57 along [101] and 1800 at 3° from [10−1], with a harmonic mean of 3.78. Their density-of-states mass, with all bands and valleys, is 5.56 mₑ. At the edge's own wavevector, the next band of its spin lies 0.23 eV lower. Among the states within 0.1 eV of the edge, that vertical distance is no smaller.", "The gap of these bands, 0.89 eV, is well under HSE06's, 1.56, so their edges may be other states than the real ones, or have other shapes.", "The magnetic cell is twice as large as the crystal's primitive cell. That folds the bands, so the next band can be the same one, brought from another wavevector."], "on_the_method": {"known_error": "We have no test on magnets or on bands as narrow as its electrons' and holes', whose masses depend strongly on the functional, and whose real carriers often hop as small polarons."}}, "run_times": {"this_property": ["r²SCAN+rVV10 single point with band energies, 5 runs (16 atoms, 84 k-points, spin-polarised): from 73 s (bands at 39 k-points) to 2.2 min (bands at 320 k-points) on 16 vCPUs, summing to 8.2 min.", "BoltzTraP2, band interpolation and Boltzmann transport (16 atoms, 12 bands, 213 irreducible k-points): 5 s on 4 vCPUs (AMD EPYC).", "Together these used 2.2 vCPU-hours."]}}